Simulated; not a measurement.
{"formula": "Zn3Al4", "space_group": "C2/m", "property": "optical response and colour of a metal", "method": {"name": "r²SCAN", "program": "dft", "known_error": "In our tests on 21 metals, its reflectance near 633 nm missed the measured one by 4 percentage points in the median, but by 19 to 28 in copper, TiN and AuAl₂, and in an earlier test by 38 in VN."}, "notes": ["The spectrum is that of independent particles, without local fields or spin–orbit coupling. The free electrons' damping isn't calculated, but taken as 0.1 eV. The transitions between bands are smeared by 0.1 eV, and their lifetimes, which would smooth peaks and dips, are left out.", "A reflectance is a flat surface's at normal incidence, and the colour is that of its mirror reflection in daylight. They and ε are means over polarisations. The film is free-standing and has that mean ε, and the sunlight is AM1.5G. The sphere is far smaller than the wavelength, and a value for a range is a mean over photon energy.", "The lowest plasmon is taken as the first energy at which ε₁ rises through zero with an ε₂ under 2, or under 5 if that zero is sharp. The strongest peak of energy loss can lie far higher. Over 8 eV ε₁ often grazes zero, so the plasmon can be many eV wide, and another zero could have counted. Its energy hasn't been tested against measurement."], "values": {"unscreened_plasma_energy_of_free_electrons_eV": 9.59, "least_unscreened_plasma_energy_over_polarisations_eV": 8.9, "polarisation_of_plasmon_and_onset": "in the direction in which the crystal conducts best", "lowest_plasmon_eV": 14.47, "interband_onset_eV": null, "reflectance_percent": {"450 nm": 89, "550 nm": 89, "633 nm": 88, "650 nm": 88}, "permittivity_at_633_nm": {"ε1": -50, "ε2": 26}, "interband_ε2": {"0.5 eV": 204, "0.75 eV": 128, "1 eV": 73, "1.25 eV": 53, "1.5 eV": 42, "2 eV": 23, "3 eV": 7.0, "5 eV": 1.4}, "plasmonic_quality_−ε1/ε2_at_633_nm": 1.9, "colour_CIELAB": {"L*": 95, "a*": 0, "b*": 0, "C*": 0}, "sunlight_absorbed_by_an_opaque_piece_percent": 11, "daylight_through_a_10_nm_film_percent": 9, "width_of_hyperbolic_range_eV": 0.0, "absorption_of_a_small_sphere_in_water_um2_per_um3": {"400 to 700 nm": 3.3, "700 to 1350 nm": 0.94}, "mean_interband_ε2_from_800_to_2500_nm": 89}, "structure": {"cell": {"a": 12.716, "b": 2.83, "c": 6.845, "beta": 116.55}, "sites": [["Zn", "2a", 0, 0, 0], ["Zn", "4i", 0.2236, 0, 0.1497], ["Al", "4i", 0.0793, 0, 0.7092], ["Al", "4i", 0.3645, 0, 0.6035]], "relaxed_in": "r²SCAN", "starting_structure": "a calculated one from the Alexandria database"}, "ground_state": {"method": "r²SCAN", "program": "dft", "energy_above_hull_meV_per_atom": 70, "magnetic_order": "none"}, "notes_on_the_results": {"notes": ["The free electrons' plasma energy is 9.59 eV (10.6 at 12° from c, 9.2 at 14° from a and 8.9 along b). The plasmon is given for light polarised in the direction in which the crystal conducts best. With the transitions between bands, the lowest plasmon lies at 14.47 eV, where that polarisation's ε₁ rises through zero and ε₂, with the free electrons' part, is 0.33.", "For light polarised in the direction in which the crystal conducts best, the ε₂ of the transitions between bands is already over 1 at 0.3 eV, the lowest energy that is looked at, so no onset is given. A clear window, in which it stays under 1 just above the plasmon, is looked for only where the plasmon lies under 5 eV.", "At 633 nm, depending on the polarisation, the reflectance runs from 87 to 89%, a contrast of 2 points.", "The absorption of a small sphere of it in water has no strong, clear peak between 0.5 and 5 eV, but rises to 35 μm² per μm³ by 5 eV. The sphere's plasmon needs ε₁ near −3.5 and a small ε₂."]}, "run_times": {"this_property": ["r²SCAN single point with independent-particle optics (7 atoms, 540 k-points, 270-point k-mesh for the optics, 60 bands, k·p interpolation between the k-points): 52 s on 4 vCPUs (AMD EPYC)."]}}